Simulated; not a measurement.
{"formula": "Ca2Ag5Zn12", "space_group": "R-3m", "property": "electric field gradients and quadrupole couplings", "method": {"name": "r²SCAN", "program": "dft", "known_error": "In our tests on 74 crystals, 83 quadrupole couplings of various elements lay typically 10% from the measured ones, and within 25% four times in five, though small ones can be far off."}, "notes": ["The gradients are for atoms at rest. Vzz is the tensor's principal value of largest size. A coupling is the size of eQVzz/h, for the isotope's tabulated quadrupole moment Q (Stone, IAEA, INDC(NDS)-0833, 2021). A site's number counts its element's sites in the structure's order."], "caution": "Some of these results are doubtful; see the notes after them.", "values": {"sites": {"Ca": {"Vzz_1e21_V_per_m2": 0.27, "asymmetry": 0.0, "isotope": "43Ca", "quadrupole_coupling_size_MHz": 0.266, "highest_NQR_line_MHz": 0.057}, "Ag1": {"Vzz_1e21_V_per_m2": 5.98, "asymmetry": 0.0}, "Ag2": {"Vzz_1e21_V_per_m2": -3.12, "asymmetry": 0.08}, "Zn1": {"Vzz_1e21_V_per_m2": -3.68, "asymmetry": 0.74, "Vzz_axis": "at 13° to its shortest bond (to Ag)", "isotope": "67Zn", "quadrupole_coupling_size_MHz": 10.9, "highest_NQR_line_MHz": 3.0}, "Zn2": {"Vzz_1e21_V_per_m2": -2.02, "asymmetry": 0.37, "Vzz_axis": "at right angles to c", "isotope": "67Zn", "quadrupole_coupling_size_MHz": 5.97, "highest_NQR_line_MHz": 1.75}}}, "structure": {"cell": {"a": 9.185, "c": 13.248}, "sites": [["Ca", "6c", 0, 0, 0.3404], ["Ag", "6c", 0, 0, 0.1025], ["Ag", "9d", 0.5, 0, 0.5], ["Zn", "18f", 0.2999, 0, 0], ["Zn", "18h", 0.1612, 0.8388, 0.4881]], "relaxed_in": "r²SCAN", "starting_structure": "a calculated one from the Alexandria database"}, "ground_state": {"method": "r²SCAN", "program": "dft", "energy_above_hull_meV_per_atom": 36, "magnetic_order": "none"}, "notes_on_the_results": {"notes": ["At Ca, Ag1 and Ag2, a coarser mesh of k-points may change the gradient by up to a quarter, or by 0.04 × 10²¹ V/m² where it is small."]}, "run_times": {"this_property": ["r²SCAN single point with electric field gradients, 2 runs (19 atoms): 13 s (7×7×7 k-mesh) and 18 s (9×9×9 k-mesh) on 16 vCPUs (AMD EPYC)."]}}